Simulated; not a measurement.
{"formula": "Cu9Ga4", "space_group": "P-43m", "property": "dilute substitutional solute", "of": {"solute": "Ba"}, "method": {"name": "r²SCAN supercell, relaxed in a fixed cell and corrected for its strain", "program": "dft", "known_error": "In pure non-magnetic metals, plain r²SCAN missed 22 measured heats of solution by 0.13 eV on average and up to 0.5, 32 changes of volume by 0.6 Å³ and up to 3.8, with transition metals' the worst, and 18 bindings with a vacancy by 0.07 eV and up to 0.2, and all three heats at saturation were 0.3 to 0.7 eV too high; no compound was checked."}, "notes": ["An element's sites are numbered in the order in which the structure lists them."], "values": {"heat_of_solution_from_its_element_eV": null, "heat_of_solution_at_saturation_eV": null, "change_of_volume_Å3_per_solute_atom": null}, "structure": {"cell": {"a": 8.651}, "sites": [["Cu", "4e", 0.1047, 0.1047, 0.1047], ["Cu", "4e", 0.33, 0.33, 0.33], ["Cu", "4e", 0.826, 0.826, 0.826], ["Cu", "6f", 0.3554, 0, 0], ["Cu", "6g", 0.1444, 0.5, 0.5], ["Cu", "12i", 0.183, 0.183, 0.5299], ["Ga", "4e", 0.6227, 0.6227, 0.6227], ["Ga", "12i", 0.3091, 0.3091, 0.0343]], "relaxed_in": "r²SCAN", "starting_structure": "a calculated one from the Materials Project"}, "ground_state": {"method": "r²SCAN", "program": "dft", "energy_above_hull_meV_per_atom": 0, "magnetic_order": "none"}, "notes_on_the_results": {"notes": ["One atom of Ba took the place of one of Ga or Cu in a supercell of 104 atoms that repeats every 12.2 Å, and the atoms were relaxed in the fixed cell. Each of eight unlike sites was calculated.", "With the Ba on Ga1, a check fails. Of the 65 atoms over 5.2 Å away, it moves 3 by more than the 0.5 Å that is allowed. The largest such move is Cu's 0.51 Å, so the supercell may be too small for it, or the crystal unstable. With the Ba on Cu6, a check fails. Of the 63 atoms over 5.0 Å away, it moves 2 by more than the 0.5 Å that is allowed. The largest such move is Cu's 0.61 Å, so the supercell may be too small for it, or the crystal unstable. With the Ba on Cu4, a check fails. Of the 56 atoms over 5.1 Å away, it moves 2 by more than the 0.5 Å that is allowed. The largest such move is Cu's 1.03 Å, so the supercell may be too small for it, or the crystal unstable. With the Ba on Cu2, a check fails. Of the 53 atoms over 5.0 Å away, it moves 4 by more than the 0.5 Å that is allowed. The largest such move is Ga's 0.70 Å, so the supercell may be too small for it, or the crystal unstable. So the numbers below are only as calculated, and none counts as a value.", "Its heat of solution on Ga1 is 2.74 eV, counted from bcc Ba (space group Im-3m). That is for the growth of the host that favours the solute most, with a chemical potential, counted from the element at 0 K, of −0.27 eV for Ga, in equilibrium with solid Cu₃Ga from the Materials Project. The heat would be 2.88 eV on Ga2, 3.18 eV on Cu6, 3.35 eV on Cu4, 3.47 eV on Cu2, 3.52 eV on Cu1, 4.27 eV on Cu5 and 4.58 eV on Cu3, in the growth that favours each. So those differences needn't be site preferences. The Ba prefers the site of Ga1 to that of Cu6 by 0.50 eV where the host is grown poorest in Ga, and the site of Ga1 to that of Cu6 by 0.30 eV where it is poorest in Cu. At saturation the heat on Ga1 is 4.18 eV, with chemical potentials, counted from the elements at 0 K, of −1.45 eV for Ba and −0.27 eV for Ga, in equilibrium with solid Cu₃Ga from the Materials Project and solid BaGa₄ from the Materials Project. The higher the heat at saturation, the less dissolves.", "With the Ba on Ga1, relaxing moves the nearest atoms: 9 Cu by 0.17 to 0.64 Å outwards; 3 Ga by 0.09 Å inwards. The Ba ends 0.62 Å off the site, and as nearest neighbours has 10 Cu at 2.77 to 3.04 Å. By the cell's stress and the host's bulk modulus, each atom of Ba would swell the crystal by 33.0 Å³, or 265% of a mean atom's volume. For the fixed cell's strain, 0.25 eV has been taken off its energy there. For a large misfit, larger cells changed the heats by up to 0.2 eV in our three tests, and may change them by more. This state has no moments, and no run started with one on the solute.", "On Ga2 the Ba would change the volume by +27.9 Å³, and has 11 Cu at 2.66 to 3.00 Å.", "With the Ba on Cu3, a check fails. Of the 53 atoms over 5.1 Å away, it moves 3 by more than the 0.5 Å that is allowed. The largest such move is Cu's 0.58 Å, so the supercell may be too small for it, or the crystal unstable. That bears only on a much dearer site's figure.", "No site between the atoms was calculated. Each cell was relaxed again after the Ba had been pushed 0.3 Å off its place, so that no symmetry could hold it. That lowered the cell's energy by 0.24 eV for the lone Ba on Ga1, 0.84 eV for the lone Ba on Cu4, 2.18 eV for the lone Ba on Cu2, 0.10 eV for the lone Ba on Cu1, 0.06 eV for the lone Ba on Cu5 and 0.29 eV for the lone Ba on Cu3, and the results above are for those forms. A lower form may still have been missed. Zero-point motion and the entropy of vibrations are left out."]}, "run_times": {"this_property": ["Choice of a supercell: 3 s on 16 vCPUs (Intel Xeon).", "r²SCAN single point, 32 runs: from 81 s (52 atoms, 250 k-points) to 31 min (104 atoms, 5×5×5 k-mesh) on 16 vCPUs (Intel Xeon), summing to 5.1 h.", "r²SCAN relaxation in a fixed cell, 30 runs (104 atoms, 16 k-points): from 62 s (7 steps) to 16 min (8 steps) on 16 vCPUs, summing to 2.9 h.", "Together these used 128 vCPU-hours.", "Its runs, timed or not, include those on the perfect crystal, but not any shared ones behind its elements' energies and its competing phases."]}}